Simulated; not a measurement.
{"formula": "NaBiWMoO8", "space_group": "I-4", "property": "orbital make-up of the electronic states", "method": {"name": "r²SCAN, with Löwdin's projections of the states", "program": "our DFT code", "known_error": "In our tests on 61 crystals, our DFT code and VASP agreed within 0.05 eV on a centre and 1 point on a share nine times in ten, but another choice of orbitals often changes a share by 10 to 60% of itself, and typically moves a centre by 0.1 eV, or by 0.3 for an early metal's d and 0.7 for a metal's p."}, "notes": ["Our DFT code projects the states on free atoms' orbitals, made orthogonal by Löwdin's method, and our own script averages over energy, so counts and shares are approximate.", "A shell's centre is the mean energy of the middle 80% of its filled states, over all its element's atoms, and its marks are the means around their 10% and 90% points. Its count includes its share of the bonds, so a formally empty shell has one too.", "What a shell has below the lowest energy that is counted, as in the 2s bands of N, O and F, is left out, so its count can be short.", "Energies are from the valence-band top, and states are counted down to −12 eV, or −17 for Bi 6s. A shell may have gaps between its marks, so its centre is a mean and needn't be a level. Weight in a distant band can pull a mark far out, and the centre too.", "The shares of the highest filled and the lowest empty state are means over any states that are degenerate with them. Those within 0.3 eV can differ, since a flatter band nearby can outweigh that state.", "The rest of the states lies in shells that aren't named, such as most elements' outer s, or in no orbital, as between the atoms. Most metals' empty p shells aren't projected on, so their neighbours' counts and shares take in part of that weight.", "These states are calculated without spin–orbit coupling, which would split Bi 6p and W 5d.", "The remaining notes are on the crystal's structure and ground state.", "With spin–orbit coupling a gap in r²SCAN is usually too narrow, so it needn't be nearer the real one than the gap without."], "structure": {"cell": {"a": 5.267, "c": 11.419}, "sites": [["Na", "2a", 0, 0, 0], ["Bi", "2c", 0, 0.5, 0.25], ["W", "2d", 0, 0.5, 0.75], ["Mo", "2b", 0, 0, 0.5], ["O", "8g", 0.1485, 0.237, 0.4128], ["O", "8g", 0.1554, 0.7417, 0.8336]], "relaxed_in": "r²SCAN", "starting_structure": "a calculated one from the Open Quantum Materials Database"}, "values": {"filled_shells": {"Bi 6s": {"electrons_per_atom": 1.8, "centre_eV": -7.98, "lower_mark_eV": -9.4, "upper_mark_eV": -0.8}, "Bi 6p": {"electrons_per_atom": 1.1, "centre_eV": -4.32, "lower_mark_eV": -5.4, "upper_mark_eV": -1.9}, "W 5d": {"electrons_per_atom": 3.1, "centre_eV": -4.19, "lower_mark_eV": -5.3, "upper_mark_eV": -2.7}, "Mo 4d": {"electrons_per_atom": 3.4, "centre_eV": -4.22, "lower_mark_eV": -5.3, "upper_mark_eV": -2.8}, "O 2p": {"electrons_per_atom": 4.8, "centre_eV": -2.59, "lower_mark_eV": -4.9, "upper_mark_eV": -0.8}}, "shares_within_0.3_eV_of_the_valence_band_top_percent": {"O 2p": 81, "Bi 6s": 15, "Mo 4d": 1, "W 5d": 1, "the rest": 2}, "shares_within_0.3_eV_of_the_conduction_band_bottom_percent": {"Mo 4d": 37, "O 2p": 22, "Bi 6p": 18, "W 5d": 14, "the rest": 8}, "shares_of_the_highest_filled_state_percent": {"O 2p": 81, "Bi 6s": 17, "the rest": 2}, "shares_of_the_lowest_empty_state_percent": {"Mo 4d": 50, "O 2p": 22, "Bi 6p": 17, "W 5d": 2, "the rest": 7}}, "ground_state": {"method": "r²SCAN", "program": "our DFT code", "energy_above_hull_meV_per_atom": 1, "magnetic_order": "none"}, "notes_on_the_results": {"notes": ["The remaining notes are on the crystal's structure and ground state.", "Without spin–orbit coupling, a wide gap in r²SCAN of an oxide of Bi is typically within about 10% of the measured edge of absorption."]}, "run_times": {"this_property": ["Our DFT code, r²SCAN single point with density of states (12 atoms, 6×6×6 k-mesh, 12×12×12 k-mesh for the density of states): 46 s on 16 vCPUs (Intel Xeon)."]}}